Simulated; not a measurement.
{"formula": "BiFeSbO6", "space_group": "P312", "property": "electric field gradients and quadrupole couplings", "method": {"name": "r²SCAN+U (U = 2.5 eV on Fe)", "program": "dft", "known_error": "In our tests on 74 crystals, none a known magnet or with a U, 83 quadrupole couplings lay typically 10% from the measured ones, but small ones can be far off, and in four salts with nearly degenerate d orbitals Fe's Mössbauer splittings were mostly 1.6 to 3 times too large."}, "notes": ["The gradients are for atoms at rest. Vzz is the tensor's principal value of largest size. A coupling is the size of eQVzz/h, for the isotope's tabulated quadrupole moment Q (Stone, IAEA, INDC(NDS)-0833, 2021, and for Bi arXiv:2503.19488). The gradients are calculated with harder PAW data than usual, which can change the gradients at elements other than Bi by about a tenth.", "Spin–orbit coupling is left out, which can move the gradients at and beside Bi and Sb. In our tests it moved some heavy elements' by next to nothing, and Bi's in Bi₂Se₃ by over half.", "The gradients are those of the magnetic state, whose order, uneven filling of the orbitals or slight distortion can give a site a gradient or an asymmetry that the structure's symmetry forbids. Where it makes a site's atoms differ, the largest is given. An NQR line leaves out the hyperfine field of that order, which would split it.", "The remaining notes are on the crystal's structure and ground state.", "r²SCAN+U can choose the wrong magnetic order, or give one to a crystal that really has none."], "caution": "Some of these results are doubtful; see the notes after them.", "values": {"sites": {"Bi": {"Vzz_1e21_V_per_m2": -5.89, "asymmetry": 0.0, "Vzz_axis": "along c", "isotope": "209Bi", "quadrupole_coupling_size_MHz": 60.1, "highest_NQR_line_MHz": 10.0}, "Fe": {"Vzz_1e21_V_per_m2": 2.37, "asymmetry": 0.0}, "Sb": {"Vzz_1e21_V_per_m2": 4.21, "asymmetry": 0.0, "isotope": "121Sb", "quadrupole_coupling_size_MHz": 55.3, "highest_NQR_line_MHz": 16.6}, "O": {"Vzz_1e21_V_per_m2": -10.1, "asymmetry": 0.61, "isotope": "17O", "quadrupole_coupling_size_MHz": 6.27, "highest_NQR_line_MHz": 1.77}}}, "structure": {"cell": {"a": 5.22, "c": 4.781}, "sites": [["Bi", "1a", 0, 0, 0], ["Fe", "1d", "1/3", "2/3", 0.5], ["Sb", "1f", "2/3", "1/3", 0.5], ["O", "6l", 0.3602, 0.0009, 0.2751]], "relaxed_in": "r²SCAN+U (U = 2.5 eV on Fe)", "starting_structure": "a calculated one, made by putting other elements into a structure from the Materials Project or the Crystallography Open Database and relaxing it with the learned potential PET-OMat"}, "ground_state": {"method": "r²SCAN+U", "program": "dft", "energy_above_hull_meV_per_atom": 62, "magnetic_order": "ferromagnetic"}, "notes_on_the_results": {"notes": ["By Löwdin's projections, Bi's p orbital along the axis of Vzz holds 0.52 electrons, and the two across it 0.49 each on average. These counts move charge from anions to cations, so they compare only between sites with like neighbours, and to about 0.03 electron. In our tests an imbalance of under 0.2 electron followed the gradient poorly.", "At Fe, Sb and O, a coarser mesh of k-points may change the gradient by up to a quarter, or by 0.04 × 10²¹ V/m² where it is small.", "The remaining notes are on the crystal's structure and ground state.", "The electrons with a U may settle in several states, and this is the lowest that a search found in this cell.", "The crystal comes out as a metal with its U, which suits insulators: a U favours moments, and an order of charges or orbitals that would open a gap can be missed."]}, "run_times": {"this_property": ["r²SCAN+U single point with electric field gradients, 2 runs (9 atoms, spin-polarised, 800 eV cutoff): 82 s (1,872 k-points) and 3.0 min (4,116 k-points) on 16 vCPUs (AMD EPYC).", "r²SCAN+U single point (9 atoms, 1,584 k-points, spin-polarised): 43 s on 16 vCPUs (AMD EPYC).", "Together these used 82 vCPU-minutes."]}}